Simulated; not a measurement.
{"formula": "Sr4Hf3SnO12", "space_group": "P-1", "property": "electric field gradients and quadrupole couplings", "method": {"name": "r²SCAN", "program": "dft", "known_error": "In our tests on 74 crystals, 83 quadrupole couplings of various elements lay typically 10% from the measured ones, and within 25% four times in five, though small ones can be far off."}, "notes": ["The gradients are for atoms at rest. Vzz is the tensor's principal value of largest size. A coupling is the size of eQVzz/h, for the isotope's tabulated quadrupole moment Q (Stone, IAEA, INDC(NDS)-0833, 2021). A site's number counts its element's sites in the structure's order.", "Spin–orbit coupling is left out, which can move the gradients at and beside Hf and Sn. In our tests it moved some heavy elements' by next to nothing, and Bi's in Bi₂Se₃ by over half.", "The remaining notes are on the crystal's structure and ground state.", "The gap in r²SCAN is typically 20 to 30% too narrow, by our tests."], "values": {"sites": {"Sr1": {"Vzz_1e21_V_per_m2": -4.45, "asymmetry": 0.62, "isotope": "87Sr", "quadrupole_coupling_size_MHz": 32.8, "highest_NQR_line_MHz": 5.3}, "Sr2": {"Vzz_1e21_V_per_m2": -4.22, "asymmetry": 0.6, "isotope": "87Sr", "quadrupole_coupling_size_MHz": 31.1, "highest_NQR_line_MHz": 5.03}, "Hf1": {"Vzz_1e21_V_per_m2": 2.21, "asymmetry": 0.29, "isotope": "177Hf", "quadrupole_coupling_size_MHz": 180, "highest_NQR_line_MHz": 38.3}, "Hf2": {"Vzz_1e21_V_per_m2": -6.83, "asymmetry": 0.46, "isotope": "177Hf", "quadrupole_coupling_size_MHz": 557, "highest_NQR_line_MHz": 117}, "Hf3": {"Vzz_1e21_V_per_m2": 6.18, "asymmetry": 0.55, "isotope": "177Hf", "quadrupole_coupling_size_MHz": 504, "highest_NQR_line_MHz": 105}, "Sn": {"Vzz_1e21_V_per_m2": 0.83, "asymmetry": 0.54}, "O1": {"Vzz_1e21_V_per_m2": 0.67, "asymmetry": 0.09, "Vzz_axis": "at 88° to its shortest bond (to Hf)", "isotope": "17O", "quadrupole_coupling_size_MHz": 0.414, "highest_NQR_line_MHz": 0.124}, "O2": {"Vzz_1e21_V_per_m2": 0.89, "asymmetry": 0.3, "Vzz_axis": "at 83° to its shortest bond (to Hf)", "isotope": "17O", "quadrupole_coupling_size_MHz": 0.549, "highest_NQR_line_MHz": 0.162}, "O3": {"Vzz_1e21_V_per_m2": 5.05, "asymmetry": 0.23, "Vzz_axis": "towards a neighbouring Sn", "isotope": "17O", "quadrupole_coupling_size_MHz": 3.13, "highest_NQR_line_MHz": 0.928}, "O4": {"Vzz_1e21_V_per_m2": 4.94, "asymmetry": 0.21, "Vzz_axis": "towards a neighbouring Sn", "isotope": "17O", "quadrupole_coupling_size_MHz": 3.06, "highest_NQR_line_MHz": 0.909}, "O5": {"Vzz_1e21_V_per_m2": 0.88, "asymmetry": 0.19, "Vzz_axis": "at 82° to its shortest bond (to Hf)", "isotope": "17O", "quadrupole_coupling_size_MHz": 0.547, "highest_NQR_line_MHz": 0.163}, "O6": {"Vzz_1e21_V_per_m2": 5.14, "asymmetry": 0.18, "Vzz_axis": "towards a neighbouring Sn", "isotope": "17O", "quadrupole_coupling_size_MHz": 3.18, "highest_NQR_line_MHz": 0.949}}}, "structure": {"cell": {"a": 5.757, "b": 5.779, "c": 8.146, "alpha": 90.03, "beta": 90.02, "gamma": 90.03}, "sites": [["Sr", "2i", 0.0061, 0.5249, 0.2511], ["Sr", "2i", 0.4955, 0.0256, 0.2514], ["Hf", "1a", 0, 0, 0], ["Hf", "1b", 0, 0, 0.5], ["Hf", "1e", 0.5, 0.5, 0], ["Sn", "1h", 0.5, 0.5, 0.5], ["O", "2i", 0.0668, 0.0145, 0.7498], ["O", "2i", 0.215, 0.285, 0.035], ["O", "2i", 0.2227, 0.2787, 0.4638], ["O", "2i", 0.2792, 0.7775, 0.4647], ["O", "2i", 0.2851, 0.7848, 0.0346], ["O", "2i", 0.4323, 0.5134, 0.749]], "relaxed_in": "r²SCAN", "starting_structure": "a guess, made by putting other elements into another crystal's structure, and relaxing or resizing it with learned potentials"}, "ground_state": {"method": "r²SCAN", "program": "dft", "energy_above_hull_meV_per_atom": 0, "magnetic_order": "none"}, "notes_on_the_results": {"notes": ["By Löwdin's projections, O3's p orbital along the axis of Vzz holds 1.59 electrons, and the two across it 1.73 each on average; O4's p orbital along the axis of Vzz holds 1.59 electrons, and the two across it 1.73 each on average; O6's p orbital along the axis of Vzz holds 1.59 electrons, and the two across it 1.73 each on average. These counts move charge from anions to cations, so they compare only between sites with like neighbours, and to about 0.03 electron. In our tests an imbalance of under 0.2 electron followed the gradient poorly."]}, "run_times": {"this_property": ["r²SCAN single point with electric field gradients (20 atoms, 150 k-points): 14 s on 16 vCPUs (AMD EPYC).", "r²SCAN single point (20 atoms, 150 k-points): 23 s on 16 vCPUs (AMD EPYC).", "Together these used 9.9 vCPU-minutes."]}}